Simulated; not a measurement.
{"formula": "CaMn2O6", "space_group": "C2/m", "property": "magnetic ordering temperature, exchange couplings and magnons", "method": {"name": "r²SCAN linear response, with a classical Monte Carlo", "program": "The DFT code and UppASD 6.0.2"}, "notes": ["These values belong to the calculated collinear order, which may well not be the real one, and another order would have others.", "The spins are turned slightly, with all the electrons free to relax, and the energy is mapped on E = −Σ J e·e over pairs of unit vectors, so a positive J favours parallel spins.", "The magnons are from linear spin-wave theory without anisotropy.", "The response leaves out the U with which the crystal was relaxed.", "The Curie–Weiss temperature is much rougher than an ordering temperature, and can have the wrong sign where couplings compete.", "A coupling's neighbours are the number of such pairs that an atom of its first site has, on average.", "With the same couplings, quantum spins S would have mean-field and Curie–Weiss temperatures (S + 1)/S times as large as these classical ones.", "An element's sites are numbered as they come in the structure.", "The remaining notes are on the crystal's structure and ground state.", "In our tests on oxides, the gap in r²SCAN with a U missed measured ones by 0.5 eV on average, and was about as often too wide as too narrow.", "r²SCAN+U can choose the wrong magnetic order, or give one to a crystal that really has none."], "caution": "Some of these results are doubtful; see the notes after them.", "values": {"neel_temperature_K": 206, "mean_field_temperature_K": 559, "curie_weiss_temperature_K": -45, "model_keeps_the_order": true, "magnon_bandwidth_meV": 185, "fastest_magnon_speed_km_per_s": 49, "slowest_magnon_speed_km_per_s": 2.8, "mean_spins_with_what_they_induce_μB": {"Mn": 2.16}, "chief_couplings": [{"pair": "Mn–Mn", "distance_Å": 2.76, "neighbours": 1, "spins": "parallel", "J_meV": 7.9}, {"pair": "Mn–Mn", "distance_Å": 2.9, "neighbours": 2, "spins": "opposed", "J_meV": -40.5}, {"pair": "Mn–Mn", "distance_Å": 4.72, "neighbours": 2, "spins": "parallel", "J_meV": 25.7}, {"pair": "Mn–Mn", "distance_Å": 5.03, "neighbours": 4, "spins": "opposed", "J_meV": -0.38}, {"pair": "Mn–Mn", "distance_Å": 5.06, "neighbours": 2, "spins": "parallel", "J_meV": 0.6}, {"pair": "Mn–Mn", "distance_Å": 5.47, "neighbours": 2, "spins": "parallel", "J_meV": 2.7}]}, "structure": {"cell": {"a": 4.717, "b": 8.885, "c": 5.057, "beta": 90.49}, "sites": [["Ca", "2a", 0, 0, 0], ["Mn", "4h", 0, 0.3445, 0.5], ["O", "4i", 0.387, 0, 0.7169], ["O", "8j", 0.1573, 0.1782, 0.315]], "relaxed_in": "r²SCAN+U (U = 1.7 eV on Mn)", "starting_structure": "a calculated one from the Open Quantum Materials Database"}, "ground_state": {"method": "r²SCAN+U", "program": "dft", "energy_above_hull_meV_per_atom": 176, "magnetic_order": "antiferromagnetic", "kind_of_order_is_decided_in_this_method": false}, "notes_on_the_results": {"notes": ["In this calculation it is an insulator. The moment on O2 (0.37 μB) counts as induced, and not as a spin. Induced moments are by Hirshfeld's partitioning.", "All of one atom's couplings add up to: Mn +145 meV. In such a sum each counts as positive where it favours this order. The model fades them out between 7 and 14 Å, and each sum is of the faded ones, though the chief couplings are given whole. In the model, parallel spins lie 78 meV per spin above this order, with the structure held.", "In the model this order is stable against every small turn, so no spiral, canting or other order lies lower.", "In one direction its order has next to no stiffness, since its layers or chains are hardly coupled or since couplings cancel, and a lone layer or chain of such spins never quite orders. So the Monte Carlo's figure is only an estimate: the temperature at which the order spreads across the finite sample that was simulated, or across one of its layers. Whether and where the real crystal orders would depend on its anisotropy and on quantum fluctuations, which are left out.", "The response is on a k-mesh of 128 points, with a smearing of 0.05 eV.", "For Cr, Mn, Fe and Ni, r²SCAN's couplings are usually too strong (judging by Alaei et al., arXiv:2504.15764). Classical spins order too low, which partly hides that in the temperature.", "The remaining notes are on the crystal's structure and ground state.", "The crystal's relaxation began in space group P-31m with 9 atoms in the primitive cell, and didn't keep that symmetry.", "The magnetic order is undecided, since the states that were compared may fill their orbitals differently.", "Against the structure on which the magnetic orders were first compared, the lowest one's relaxation strains the crystal by up to 4.7% and shifts atoms by up to 0.19 Å."]}, "run_times": {"this_property": ["r²SCAN single point (18 atoms, 72 k-points, spin-polarised, light settings): 6 s on 16 vCPUs (AMD EPYC).", "r²SCAN single point with exchange couplings (18 atoms, 128 k-points, spin-polarised): 2.0 min on 16 vCPUs (Intel Xeon).", "UppASD, classical Heisenberg Monte Carlo temperature scan with the model's ground state and spin waves (4 spins and 442 couplings per cell, supercells of some thousands of spins): 1.9 min on 2 vCPUs (AMD EPYC).", "Together these used 38 vCPU-minutes."]}}